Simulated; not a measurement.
{"material": "amorphous SiO₂/largely crystalline HfO₂ with an oxide layer of 75% Po and 25% Dy", "family": "dipole layers between amorphous silica and largely crystalline hafnia", "design": {"dopant": "Dy", "codopant": "Po", "share": 75}, "added_cations_1e14_per_cm2": {"Dy": 1.81, "Po": 5.44}, "method": "Learned potentials made this structure. NEP89 quenched the two films, and PET-MAD relaxed them, and then, with every mass set to 25 u, melted the middle of the stack at 5000 K, held it at 3200 K for 4.5 ps, cooled it to 1400 K in 9 ps and then to 100 K, and relaxed it. r²SCAN in our DFT code at 500 eV (PAW, Γ point, dipole correction) then relaxed it for up to 12 steps, towards 0.12 eV/Å. Atoms tagged 0 stayed where the potentials put them, and those tagged 2 moved as one body. The undoped stacks' and crystalline oxides' values were calculated beforehand in our DFT code, with the same PAW files. A threshold shift is the vacuum step of a blank, which is the same stack with a layer of HfO₂, less this stack's. The learned potential is poor for open 4f shells, so it melted Y in place of Dy, and only the DFT relaxation tells the two apart. There Dy is trivalent, with its 4f electrons held in the core, so their levels are left out of the gap.", "check_against_measurements": "This method missed its check: for six elements, differences between mean shifts were 0.32 V off, where 0.25 was allowed and predicting no change gives 0.44. That supports a large change's direction, and not its size. The other quantities are unchecked. Measured with Dy alone, in other stacks: about −0.25 V from a 1 nm cap, of which an unknown share reached the interface (Van Elshocht et al., Journal of Vacuum Science and Technology B 27, 209, 2009). No measured shift was compared for Po.", "limits": "There is no silicon channel, gate metal or fixed charge, and the layer was put at the interface by hand. The potentials have no explicit long-range electrostatics. PET-MAD's energies favour large dipoles more than r²SCAN's do, so it probably exaggerates differences between layers. The slab's free faces can set its gap. The melt's height is fixed by an assumed volume for each oxide, which the added thickness mostly repeats.", "note": "This is one small glass. Its step scatters from glass to glass by 0.6 to 1.2 V, depending on the layer, so only the mean of many is a prediction. A state's shares are as our DFT code divides it among the atoms, and another division would give other shares.", "caution": "Some of these results are doubtful; see the notes after them.", "zero_of_the_shifts": "The blank only adds HfO₂ to HfO₂, which should shift nothing, yet its vacuum step lies 0.26 ± 0.05 V from that of the stack with no layer, for an unknown cause. So the zero of these shifts is unsure by about that much, and those from the blank were mostly more negative than the measured ones.", "threshold_shift_of_all_cells_V": {"mean": -0.756, "standard_error": 0.068, "cells": 127, "mean_from_the_stack_with_no_layer": -0.495}, "r2SCAN": {"vacuum_step_hafnia_less_silica_eV": -1.265, "slab_gap_eV": 3.403, "highest_filled_state_shares": {"O": 0.87, "Si": 0.01, "Hf": 0.02, "Po": 0.1, "Dy": 0.01}, "lowest_empty_state_shares": {"O": 0.5, "Si": 0.01, "Hf": 0.02, "Po": 0.46, "Dy": 0.0}, "threshold_shift_V": -0.328, "largest_force_left_eV_per_angstrom": 0.096, "dopants": {"Dy": {"effective_coordination_number": 5.4, "oxygen_bond_angstrom": 2.252, "share_of_its_oxygens_on_Si": 0.25, "share_of_its_oxygens_on_Hf": 0.42}, "Po": {"effective_coordination_number": 3.48, "oxygen_bond_angstrom": 2.067, "share_of_its_oxygens_on_Si": 0.28, "share_of_its_oxygens_on_Hf": 0.44}}, "Si_O_Si_bridges": 44, "oxygens_on_one_Si": 9, "O_O_bonds": 0}, "structure_from_the_learned_potentials": {"cell_angstrom": [10.5, 10.5, 30.0], "elements": "O O O Si O O Si O O Si Si Si O O Si Si O Si O Si O Si Si Si O O Si O Si O O O Si Si O O Si O O Si O O Si O O O O O O O O O O Si O Si Si O O Si O O O O O O O O Si O O O O O O O Hf Hf Hf Hf Hf Hf O Hf O Hf O O O O Hf O Hf O O O Hf O O Hf O O O O O O Hf Hf O O O O Hf Hf O O O O O O O O O O Hf O O O O O Hf Hf Hf Hf O Hf O Hf O O O O O Hf Po O Po O O O Dy Po Po O O Po Dy O O Po O O O O O O O", "tags": "10010000100000111011110111110010001010000100001011110011000110000111010121122221211111121222112222112211111121212121211121222121221122221212122111111111111111111111111", "positions_angstrom": [[8.18, 7.022, 18.668], [1.394, 6.51, 7.678], [8.62, 4.161, 5.421], [0.446, 6.559, 11.229], [8.257, 10.079, 8.961], [5.277, 7.773, 5.893], [3.845, 8.242, 6.461], [9.301, 0.424, 6.859], [5.125, 8.212, 10.451], [4.896, 7.31, 9.171], [1.675, 0.043, 9.047], [8.517, 4.153, 8.549], [9.757, 8.275, 7.592], [2.667, 0.768, 8.01], [8.406, 10.289, 10.596], [6.939, 2.546, 11.388], [5.454, 0.239, 14.702], [6.628, 7.547, 6.747], [4.225, 5.963, 9.852], [3.251, 0.103, 11.83], [3.998, 2.257, 10.131], [6.301, 4.93, 15.743], [4.367, 3.67, 6.464], [5.789, 9.081, 11.628], [9.928, 8.185, 16.711], [10.225, 3.205, 11.458], [9.132, 4.355, 11.381], [6.655, 0.556, 17.238], [2.022, 5.938, 6.296], [6.277, 7.185, 8.314], [5.576, 2.49, 12.261], [3.202, 4.806, 6.329], [3.911, 0.792, 6.999], [8.727, 9.536, 7.51], [6.482, 2.708, 9.815], [3.847, 7.892, 8.065], [2.399, 7.88, 13.016], [3.892, 2.138, 6.041], [4.679, 3.568, 8.053], [0.535, 7.675, 8.399], [0.061, 2.708, 6.59], [7.741, 3.791, 12.045], [7.195, 4.681, 6.091], [7.486, 8.92, 6.679], [1.434, 8.998, 8.643], [0.747, 5.16, 5.579], [2.785, 9.454, 12.879], [3.81, 9.864, 6.218], [10.459, 7.2, 9.837], [7.911, 1.247, 11.296], [9.856, 10.19, 11.227], [4.841, 10.402, 11.575], [7.202, 4.192, 7.629], [10.064, 4.243, 6.241], [7.324, 9.279, 11.256], [3.287, 5.663, 11.148], [5.148, 2.332, 8.982], [7.341, 6.294, 6.03], [0.371, 0.977, 8.845], [4.075, 2.694, 11.692], [2.286, 0.023, 10.542], [2.702, 7.331, 5.706], [9.688, 4.899, 7.692], [8.979, 2.593, 8.666], [5.714, 4.137, 5.613], [1.716, 5.617, 10.801], [3.665, 4.251, 11.877], [8.513, 4.864, 9.955], [9.943, 1.676, 7.714], [3.438, 6.833, 12.286], [5.21, 1.019, 7.995], [5.236, 6.274, 14.951], [9.992, 0.855, 24.579], [9.729, 5.472, 17.026], [6.458, 9.622, 20.952], [1.243, 3.248, 22.563], [2.995, 4.666, 23.044], [1.243, 2.003, 24.151], [8.249, 7.248, 24.154], [8.294, 3.156, 20.525], [6.495, 4.667, 23.044], [8.287, 8.338, 20.402], [1.474, 1.628, 18.731], [4.746, 3.049, 20.415], [3.008, 1.873, 20.691], [8.33, 6.845, 16.599], [6.425, 4.404, 20.927], [8.254, 8.497, 22.572], [6.554, 7.149, 20.646], [1.244, 5.776, 22.764], [9.996, 9.912, 23.057], [1.246, 8.498, 22.571], [1.236, 2.986, 20.366], [4.732, 1.649, 18.863], [9.999, 8.544, 24.533], [2.994, 8.546, 24.527], [8.244, 2.001, 24.149], [2.992, 3.298, 24.519], [0.659, 10.403, 16.492], [3.086, 0.448, 19.209], [9.993, 3.297, 24.524], [4.744, 0.528, 22.76], [10.067, 9.607, 20.861], [6.535, 5.758, 17.152], [4.714, 9.577, 18.994], [3.384, 0.504, 16.909], [4.71, 8.201, 20.473], [3.036, 5.657, 19.118], [4.746, 5.78, 22.756], [4.715, 6.869, 18.938], [6.492, 3.297, 24.515], [3.015, 4.389, 20.853], [2.992, 9.914, 23.053], [6.429, 5.694, 19.213], [2.999, 6.103, 24.572], [2.946, 9.651, 20.891], [8.246, 0.524, 22.765], [10.053, 4.386, 20.917], [4.729, 4.382, 18.928], [1.254, 4.416, 18.95], [2.994, 0.858, 24.575], [8.655, 1.979, 14.067], [1.242, 0.526, 22.766], [4.742, 3.254, 22.56], [6.494, 9.915, 23.052], [1.22, 6.972, 18.662], [6.496, 6.104, 24.571], [2.899, 7.086, 20.628], [8.25, 3.248, 22.563], [8.247, 5.777, 22.76], [10.011, 5.578, 19.036], [6.359, 0.275, 19.22], [4.743, 2.003, 24.145], [4.747, 7.25, 24.15], [9.995, 6.102, 24.576], [9.996, 4.663, 23.048], [3.096, 1.621, 12.435], [1.246, 7.249, 24.155], [7.06, 3.355, 16.076], [6.497, 8.546, 24.524], [2.887, 5.877, 16.962], [4.745, 8.502, 22.568], [6.492, 0.857, 24.573], [1.185, 8.249, 20.473], [1.38, 8.363, 16.941], [0.991, 1.8, 14.294], [3.365, 5.44, 15.097], [7.701, 5.51, 15.023], [6.707, 1.904, 20.362], [8.164, 9.818, 19.003], [10.133, 1.412, 12.574], [5.207, 1.521, 16.27], [1.458, 1.745, 16.233], [9.843, 1.956, 20.135], [0.962, 7.648, 12.323], [8.996, 3.417, 15.391], [10.039, 0.396, 18.607], [9.969, 7.078, 20.503], [9.911, 2.161, 16.889], [5.415, 8.651, 15.056], [2.498, 7.526, 14.6], [7.252, 8.352, 15.686], [8.213, 4.452, 19.048], [9.769, 5.734, 11.975], [1.418, 9.482, 18.784], [5.734, 8.36, 13.075], [4.852, 4.044, 15.635]]}, "structure_after_r2SCAN": {"cell_angstrom": [10.5, 10.5, 30.0], "elements": "O O O Si O O Si O O Si Si Si O O Si Si O Si O Si O Si Si Si O O Si O Si O O O Si Si O O Si O O Si O O Si O O O O O O O O O O Si O Si Si O O Si O O O O O O O O Si O O O O O O O Hf Hf Hf Hf Hf Hf O Hf O Hf O O O O Hf O Hf O O O Hf O O Hf O O O O O O Hf Hf O O O O Hf Hf O O O O O O O O O O Hf O O O O O Hf Hf Hf Hf O Hf O Hf O O O O O Hf Po O Po O O O Dy Po Po O O Po Dy O O Po O O O O O O O", "tags": "10010000100000111011110111110010001010000100001011110011000110000111010121122221211111121222112222112211111121212121211121222121221122221212122111111111111111111111111", "positions_angstrom": [[8.104, 6.644, 18.496], [1.394, 6.51, 7.678], [8.62, 4.161, 5.421], [0.44, 6.528, 11.21], [8.257, 10.079, 8.961], [5.277, 7.773, 5.893], [3.845, 8.242, 6.461], [9.301, 0.424, 6.859], [5.076, 8.232, 10.435], [4.896, 7.31, 9.171], [1.675, 0.043, 9.047], [8.517, 4.153, 8.549], [9.757, 8.275, 7.592], [2.667, 0.768, 8.01], [8.383, 10.235, 10.586], [6.946, 2.508, 11.376], [5.317, 0.088, 14.569], [6.628, 7.547, 6.747], [4.235, 5.949, 9.835], [3.241, 0.092, 11.841], [3.998, 2.246, 10.13], [6.253, 4.622, 15.563], [4.367, 3.67, 6.464], [5.759, 9.054, 11.631], [9.847, 7.886, 16.633], [10.219, 3.172, 11.467], [9.132, 4.325, 11.386], [6.471, 0.141, 17.025], [2.022, 5.938, 6.296], [6.277, 7.185, 8.314], [5.586, 2.46, 12.253], [3.202, 4.806, 6.329], [3.911, 0.792, 6.999], [8.727, 9.536, 7.51], [6.481, 2.707, 9.813], [3.847, 7.892, 8.065], [2.387, 7.853, 12.985], [3.892, 2.138, 6.041], [4.679, 3.568, 8.053], [0.535, 7.675, 8.399], [0.061, 2.708, 6.59], [7.75, 3.745, 12.046], [7.195, 4.681, 6.091], [7.486, 8.92, 6.679], [1.434, 8.998, 8.643], [0.747, 5.16, 5.579], [2.764, 9.428, 12.872], [3.81, 9.864, 6.218], [10.453, 7.176, 9.826], [7.912, 1.21, 11.248], [9.831, 10.094, 11.206], [4.828, 10.387, 11.59], [7.202, 4.192, 7.629], [10.064, 4.243, 6.241], [7.29, 9.248, 11.251], [3.287, 5.638, 11.116], [5.148, 2.332, 8.982], [7.341, 6.294, 6.03], [0.371, 0.977, 8.845], [4.086, 2.675, 11.689], [2.271, 0.035, 10.553], [2.702, 7.331, 5.706], [9.688, 4.899, 7.692], [8.979, 2.593, 8.666], [5.714, 4.137, 5.613], [1.71, 5.582, 10.784], [3.678, 4.238, 11.868], [8.514, 4.846, 9.966], [9.943, 1.676, 7.714], [3.426, 6.807, 12.255], [5.21, 1.019, 7.995], [5.164, 6.167, 14.885], [9.907, 0.443, 24.389], [9.673, 5.154, 16.839], [6.363, 9.221, 20.755], [1.158, 2.836, 22.373], [2.91, 4.253, 22.854], [1.157, 1.59, 23.961], [8.163, 6.835, 23.964], [8.215, 2.761, 20.332], [6.41, 4.254, 22.854], [8.199, 7.943, 20.219], [1.379, 1.234, 18.576], [4.658, 2.664, 20.23], [2.92, 1.472, 20.53], [8.27, 6.524, 16.431], [6.339, 4.002, 20.728], [8.169, 8.084, 22.382], [6.472, 6.746, 20.464], [1.159, 5.364, 22.574], [9.91, 9.499, 22.867], [1.161, 8.085, 22.381], [1.145, 2.594, 20.188], [4.641, 1.251, 18.716], [9.913, 8.131, 24.343], [2.909, 8.133, 24.337], [8.159, 1.588, 23.959], [2.907, 2.886, 24.329], [0.611, 10.066, 16.305], [2.993, 0.055, 19.056], [9.908, 2.884, 24.334], [4.658, 0.115, 22.57], [9.978, 9.208, 20.648], [6.456, 5.441, 16.976], [4.614, 9.173, 18.802], [3.281, 0.198, 16.741], [4.62, 7.797, 20.291], [2.95, 5.269, 18.916], [4.661, 5.368, 22.566], [4.633, 6.468, 18.758], [6.406, 2.884, 24.325], [2.933, 3.988, 20.643], [2.907, 9.501, 22.863], [6.354, 5.3, 19.033], [2.914, 5.69, 24.382], [2.863, 9.241, 20.709], [8.161, 0.111, 22.575], [9.974, 3.987, 20.719], [4.652, 3.973, 18.712], [1.167, 4.011, 18.748], [2.908, 0.445, 24.385], [8.538, 1.698, 13.962], [1.156, 0.113, 22.576], [4.656, 2.841, 22.37], [6.408, 9.502, 22.862], [1.155, 6.592, 18.49], [6.41, 5.691, 24.381], [2.815, 6.677, 20.444], [8.164, 2.836, 22.373], [8.161, 5.364, 22.57], [9.937, 5.198, 18.859], [6.268, -0.133, 19.034], [4.657, 1.591, 23.955], [4.662, 6.837, 23.96], [9.909, 5.689, 24.386], [9.91, 4.251, 22.858], [3.105, 1.613, 12.447], [1.16, 6.836, 23.965], [6.956, 3.045, 15.987], [6.412, 8.133, 24.334], [2.828, 5.511, 16.747], [4.66, 8.089, 22.378], [6.406, 0.444, 24.383], [1.104, 7.846, 20.295], [1.288, 8.018, 16.788], [0.888, 1.692, 14.264], [3.361, 5.288, 14.866], [7.635, 5.189, 14.848], [6.649, 1.51, 20.136], [8.055, 9.414, 18.804], [10.109, 1.322, 12.506], [5.069, 1.269, 16.185], [1.341, 1.44, 16.188], [9.752, 1.555, 19.949], [0.952, 7.625, 12.293], [8.9, 3.054, 15.338], [9.936, -0.019, 18.432], [9.884, 6.678, 20.332], [9.757, 1.763, 16.808], [5.46, 8.509, 15.023], [2.471, 7.427, 14.549], [7.307, 8.114, 15.511], [8.141, 4.065, 18.847], [9.781, 5.701, 11.979], [1.337, 9.109, 18.616], [5.683, 8.271, 13.042], [4.817, 3.815, 15.23]]}, "notes_on_the_results": {"known_limit": "Where our DFT code holds a lanthanide's 4f shell in the core, it uses pslibrary's PAW files with an added f projector. That projector was set by agreement with VASP, so a repeat in VASP isn't wholly independent. "}, "run_times": ["melt and quench of 2 cells with the learned potential PET-MAD, 64 runs (167 atoms): 2,096 to 4,806 s each on 4 vCPUs (AMD EPYC, Intel Xeon).", "r²SCAN relaxation in our DFT code, 128 runs (167 atoms): 538 to 2,374 s each on 16 vCPUs (AMD EPYC, Intel Xeon).", "HSE06 single point in our DFT code, 4 runs (167 atoms): 766 to 1,958 s each on 16 vCPUs (AMD EPYC, Intel Xeon)."]}